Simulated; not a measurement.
{"formula": "NiPdGaF6", "space_group": "C2/c", "property": "effective masses", "method": {"name": "r²SCAN+U without spin–orbit coupling or phonons, as the bare bands' conductivity masses, averaged over each edge's carriers at 300 K", "program": "The DFT code and BoltzTraP2 26.3.1"}, "notes": ["A carrier's mass is the harmonic mean over directions.", "The distance to the next band is the least at one k-point, among the states within 0.1 eV of the edge.", "The moments are held in their order, which a real crystal may have lost at 300 K. Another order, even of nearly the same energy, can halve or double a heavy mass.", "Values are capped at 50 mₑ. A heavier mass is only rough, and the interpolation's noise can make it far too light.", "These masses can depend strongly on the U, and with the same U two codes differed by a quarter in one of our tests. Real carriers in such a crystal may hop as small polarons, which are left out.", "The remaining notes are on the crystal's structure and ground state.", "r²SCAN+U can choose the wrong magnetic order, or give one to a crystal that really has none."], "caution": "Some of these results are doubtful; see the notes after them.", "structure": {"cell": {"a": 5.18, "b": 9.058, "c": 10.263, "beta": 94.54}, "sites": [["Ni", "4e", 0, 0.3722, 0.25], ["Pd", "4a", 0, 0, 0], ["Ga", "4e", 0, 0.7057, 0.25], ["F", "8f", 0.1499, 0.4538, 0.8523], ["F", "8f", 0.1867, 0.1472, 0.8552], ["F", "8f", 0.2151, 0.2221, 0.3497]], "relaxed_in": "r²SCAN+U (U = 2.4 eV on Ni)", "starting_structure": "a calculated one from the Alexandria database"}, "values": {"electron_mass_mₑ": 6.8, "electron_masses_by_direction_mₑ": {"at 20° from [101]": 2.3, "at 16° from [10−1]": "over 50", "along b": "over 50"}, "electron_density_of_states_mass_mₑ": 14, "effective_density_of_conduction_states_at_300_K_per_cm3": 1.3e+21, "distance_to_the_next_conduction_band_of_its_spin_eV": 0.0, "hole_mass_mₑ": "over 50", "hole_masses_by_direction_mₑ": {"at 28° from the normal to the bc plane": 42, "at 3° from [10−1]": "over 50", "along b": "over 50"}, "hole_density_of_states_mass_mₑ": 26, "effective_density_of_valence_states_at_300_K_per_cm3": 3.3e+21, "distance_to_the_next_valence_band_of_its_spin_eV": 0.0}, "ground_state": {"method": "r²SCAN+U", "program": "dft", "energy_above_hull_meV_per_atom": 139, "magnetic_order": "antiferromagnetic", "kind_of_order_is_decided_in_this_method": false}, "notes_on_the_results": {"notes": ["Electrons: 2.30 mₑ at 20° from [101], 160 at 16° from [10−1] and 1100 along b, with a harmonic mean of 6.78. Their density-of-states mass, with all bands and valleys, is 14.1 mₑ. At the edge's own wavevector, the next band of its spin lies 0.16 eV higher. Among the states within 0.1 eV of the edge, that vertical distance falls to zero.", "Holes: 41.8 mₑ at 28° from the normal to the bc plane, 92 at 3° from [10−1] and 1600 along b, with a harmonic mean of 85. Their density-of-states mass, with all bands and valleys, is 25.9 mₑ. At the edge's own wavevector, the next band of its spin lies 0.03 eV lower. Among the states within 0.1 eV of the edge, that vertical distance falls to zero.", "The gap of these bands, 1.16 eV, is well under HSE06's, 2.97, but HSE06 can overstate the gaps of such compounds, so either may be the nearer.", "The magnetic cell is twice as large as the crystal's primitive cell. That folds the bands, so the next band can be the same one, brought from another wavevector.", "The interpolation failed our checks on a uniform k-mesh of 108 points, so these masses are from one of 330, with any finer points near the band edges.", "The remaining notes are on the crystal's structure and ground state.", "The crystal's relaxation began in space group P-31c with 18 atoms in the primitive cell, and didn't keep that symmetry.", "The magnetic order is undecided, since the lowest states are too close to rank with confidence.", "The gap depends on the order: in r²SCAN+U and on the same k-points, another state, with a net moment of 1.0 μB per formula unit, has a gap that is 0.08 eV narrower.", "The crystal has moments on Pd, which has no U, and in our tests on such compounds the gap in r²SCAN+U was typically a third of HSE06's."], "on_the_method": {"known_error": "We have no test on magnets or on bands as narrow as its electrons' and holes', whose masses depend strongly on the functional and the U, and whose real carriers often hop as small polarons."}}, "run_times": {"this_property": ["r²SCAN+U single point with band energies, 15 runs (36 atoms, 96 k-points, spin-polarised): from 31 s (bands at 1 k-point) to 4.2 min (bands at 320 k-points) on 16 vCPUs (AMD EPYC), summing to 39 min.", "BoltzTraP2, band interpolation and Boltzmann transport (36 atoms, 10 bands, 474 irreducible k-points): 7 s on 4 vCPUs (AMD EPYC).", "BoltzTraP2, band interpolation and Boltzmann transport (36 atoms, 10 bands, 2,257 irreducible k-points): 2.2 min on 32 vCPUs (AMD EPYC).", "Together these used 12 vCPU-hours."]}}